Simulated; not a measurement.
{"material": "amorphous SiO₂/largely crystalline HfO₂ with an oxide layer of 50% Ce and 50% Dy", "family": "dipole layers between amorphous silica and largely crystalline hafnia", "design": {"dopant": "Ce", "codopant": "Dy", "share": 50}, "added_cations_1e14_per_cm2": {"Ce": 3.63, "Dy": 3.63}, "method": "Learned potentials made this structure. NEP89 quenched the two films, and PET-MAD relaxed them, and then, with every mass set to 25 u, melted the middle of the stack at 5000 K, held it at 3200 K for 4.5 ps, cooled it to 1400 K in 9 ps and then to 100 K, and relaxed it. r²SCAN in our DFT code at 500 eV (PAW, Γ point, dipole correction) then relaxed it for up to 12 steps, towards 0.12 eV/Å. Atoms tagged 0 stayed where the potentials put them, and those tagged 2 moved as one body. The undoped stacks' and crystalline oxides' values were calculated beforehand in our DFT code, with the same PAW files. A threshold shift is the vacuum step of a blank, which is the same stack with a layer of HfO₂, less this stack's. The learned potential is poor for open 4f shells, so it melted Y in place of Dy, and only the DFT relaxation tells the two apart. There Dy is trivalent, with its 4f electrons held in the core, so their levels are left out of the gap.", "check_against_measurements": "This method missed its check: for six elements, differences between mean shifts were 0.32 V off, where 0.25 was allowed and predicting no change gives 0.44. That supports a large change's direction, and not its size. The other quantities are unchecked. No measured shift was compared for Ce. Measured with Dy alone, in other stacks: about −0.25 V from a 1 nm cap, of which an unknown share reached the interface (Van Elshocht et al., Journal of Vacuum Science and Technology B 27, 209, 2009).", "limits": "There is no silicon channel, gate metal or fixed charge, and the layer was put at the interface by hand. The potentials have no explicit long-range electrostatics. PET-MAD's energies favour large dipoles more than r²SCAN's do, so it probably exaggerates differences between layers. The slab's free faces can set its gap. The melt's height is fixed by an assumed volume for each oxide, which the added thickness mostly repeats.", "note": "This is one small glass. Its step scatters from glass to glass by 0.6 to 1.2 V, depending on the layer, so only the mean of many is a prediction. A state's shares are as our DFT code divides it among the atoms, and another division would give other shares.", "caution": "Some of these results are doubtful; see the notes after them.", "zero_of_the_shifts": "The blank only adds HfO₂ to HfO₂, which should shift nothing, yet its vacuum step lies 0.26 ± 0.05 V from that of the stack with no layer, for an unknown cause. So the zero of these shifts is unsure by about that much, and those from the blank were mostly more negative than the measured ones.", "threshold_shift_of_all_cells_V": {"mean": -0.493, "standard_error": 0.064, "cells": 121, "mean_from_the_stack_with_no_layer": -0.224}, "r2SCAN": {"vacuum_step_hafnia_less_silica_eV": -1.349, "slab_gap_eV": 1.226, "highest_filled_state_shares": {"O": 0.94, "Si": 0.02, "Hf": 0.03, "Dy": 0.01, "Ce": 0.01}, "lowest_empty_state_shares": {"O": 0.04, "Si": 0.0, "Hf": 0.0, "Dy": 0.0, "Ce": 0.96}, "threshold_shift_V": -1.037, "largest_force_left_eV_per_angstrom": 1.031, "dopants": {"Ce": {"effective_coordination_number": 4.83, "oxygen_bond_angstrom": 2.233, "share_of_its_oxygens_on_Si": 0.35, "share_of_its_oxygens_on_Hf": 0.6}, "Dy": {"effective_coordination_number": 4.69, "oxygen_bond_angstrom": 2.216, "share_of_its_oxygens_on_Si": 0.58, "share_of_its_oxygens_on_Hf": 0.42}}, "Si_O_Si_bridges": 41, "oxygens_on_one_Si": 14, "O_O_bonds": 0}, "structure_from_the_learned_potentials": {"cell_angstrom": [10.5, 10.5, 29.0], "elements": "O Si Si Si O O O Si O O O Si Si O Si O Si Si Si O Si O O Si O O O Si Si O O O O O Si O O Si O O Si O O O O Si O O Si O O O O Si O Si O O O Si Si O O Si O O O O O O O O Hf O O Hf O O O O Hf O O Hf Hf O Hf O O O Hf O Hf O O O O O Hf O Hf O O O Hf O O Hf O O Hf Hf O O Hf O O O O Hf Hf O O O O Hf O Hf O O Hf O O O Hf O O O Hf O Hf O O Hf O O O O O O Dy Ce Ce Ce Dy Dy O O O Dy O O O O Ce O", "tags": "1110001111100100011011100101100111000101100000110010101100000111001000012121221112122112221111122121211122121111212222112211112222121122222211211111111111111111111111", "positions_angstrom": [[4.433, 0.033, 11.046], [3.09, 4.238, 11.037], [6.337, 7.43, 9.025], [1.159, 3.825, 5.8], [6.919, 7.622, 5.816], [6.469, 1.469, 6.037], [10.162, 4.265, 9.783], [9.141, 3.672, 10.891], [0.459, 4.226, 13.509], [3.002, 8.299, 10.324], [2.558, 5.725, 10.736], [8.874, 3.632, 6.126], [10.361, 4.846, 8.301], [8.838, 4.776, 12.038], [3.841, 4.795, 5.604], [1.033, 4.197, 7.387], [7.846, 0.888, 6.715], [8.19, 1.227, 9.761], [4.128, 9.419, 9.942], [4.77, 3.497, 5.205], [5.256, 4.14, 13.35], [1.872, 3.215, 11.42], [6.79, 1.508, 16.389], [8.081, 8.376, 6.7], [1.217, 0.791, 8.037], [9.49, 6.449, 14.12], [1.856, 8.238, 7.218], [6.087, 6.681, 11.875], [0.494, 10.481, 9.217], [8.982, 2.022, 6.419], [10.392, 9.069, 8.669], [6.576, 6.424, 10.294], [5.524, 8.64, 9.672], [6.26, 5.324, 12.802], [2.26, 1.358, 6.934], [3.602, 4.779, 7.203], [3.718, 9.927, 8.427], [7.535, 0.262, 15.599], [2.317, 4.683, 5.012], [7.724, 0.446, 11.094], [0.813, 2.909, 12.603], [7.567, 8.204, 8.259], [1.594, 2.268, 5.785], [10.159, 4.002, 5.174], [4.715, 6.122, 5.282], [6.066, 3.047, 6.088], [6.945, 7.859, 12.533], [9.785, 0.957, 9.703], [0.318, 7.854, 7.693], [0.245, 6.421, 8.467], [1.115, 10.23, 10.693], [8.157, 9.908, 6.158], [2.227, 5.293, 15.957], [4.162, 3.597, 8.145], [9.058, 0.86, 15.433], [2.95, 7.147, 11.471], [7.372, 3.883, 5.564], [3.384, 2.216, 7.746], [7.768, 0.681, 8.3], [3.17, 9.232, 7.051], [5.41, 7.195, 6.292], [3.954, 3.788, 9.728], [7.989, 2.838, 10.084], [9.401, 4.906, 13.609], [5.585, 6.609, 7.807], [2.811, 0.039, 6.158], [9.916, 2.52, 11.794], [9.612, 7.793, 6.572], [8.996, 4.578, 7.448], [4.389, 8.449, 6.36], [5.712, 3.369, 7.66], [1.903, 7.413, 12.635], [4.253, 0.008, 23.56], [9.838, 3.618, 18.282], [5.725, 0.009, 22.175], [0.589, 1.768, 18.699], [2.96, 8.765, 23.932], [8.245, 7.007, 21.98], [4.649, 4.574, 14.842], [4.391, 8.643, 19.718], [3.289, 3.455, 19.863], [8.248, 3.508, 21.982], [9.616, 1.806, 20.124], [4.253, 3.508, 23.562], [6.837, 5.261, 22.466], [1.85, 5.246, 20.337], [5.852, 5.154, 18.675], [5.72, 7.009, 22.173], [0.154, 1.758, 23.983], [0.153, 8.759, 23.985], [3.315, 10.443, 19.723], [7.175, 8.701, 20.282], [8.469, 3.522, 19.901], [4.677, 0.084, 18.068], [9.631, 5.272, 20.204], [2.999, 0.009, 21.974], [5.401, 8.757, 23.988], [5.968, 7.181, 15.649], [9.505, 3.508, 23.563], [7.078, 5.177, 20.327], [1.586, 5.262, 22.461], [1.879, 1.792, 20.309], [1.841, 6.978, 18.4], [0.542, 2.168, 16.589], [1.59, 1.76, 22.459], [0.469, 7.011, 22.17], [8.599, 4.054, 14.701], [6.84, 1.758, 22.468], [9.933, 0.081, 18.309], [0.629, 8.832, 16.419], [0.589, 8.729, 18.497], [0.547, 5.32, 18.767], [5.725, 3.509, 22.176], [4.399, 5.224, 20.084], [1.589, 8.761, 22.458], [0.474, 0.01, 22.169], [0.151, 5.26, 23.985], [5.398, 5.26, 23.988], [2.883, 1.443, 15.555], [5.907, 1.71, 18.487], [9.503, 7.009, 23.562], [8.251, 0.002, 21.982], [4.396, 1.729, 19.959], [9.675, 8.733, 20.02], [7.05, 1.907, 20.279], [8.563, 10.462, 19.903], [2.997, 3.511, 21.978], [9.508, 0.006, 23.562], [8.211, 5.261, 23.936], [8.214, 1.761, 23.937], [4.163, 6.434, 15.826], [2.957, 5.264, 23.932], [9.868, 6.936, 18.277], [1.916, 3.562, 18.368], [6.838, 8.759, 22.466], [2.993, 7.018, 21.976], [0.472, 3.511, 22.17], [2.961, 1.761, 23.931], [4.25, 7.01, 23.561], [5.401, 1.758, 23.988], [3.235, 6.988, 19.813], [7.517, 9.307, 16.352], [8.211, 8.758, 23.938], [8.473, 7.034, 19.855], [7.089, 6.8, 18.356], [0.978, 1.517, 13.413], [7.045, 10.286, 14.11], [4.5, 7.023, 11.986], [4.478, 6.554, 17.88], [3.103, 7.875, 15.253], [7.614, 7.884, 14.539], [0.864, 0.294, 15.594], [2.806, 3.322, 16.117], [10.115, 0.025, 12.172], [1.107, 7.384, 14.586], [8.703, 2.854, 16.392], [1.903, 0.087, 18.29], [7.208, 3.553, 18.204], [5.841, 2.652, 13.237], [5.969, 0.681, 12.404], [7.167, 0.092, 18.537], [10.492, 9.371, 13.798], [3.961, 4.198, 12.37], [1.897, 8.778, 20.251], [5.991, 8.744, 18.029], [4.616, 3.491, 18.082]]}, "structure_after_r2SCAN": {"cell_angstrom": [10.5, 10.5, 29.0], "elements": "O Si Si Si O O O Si O O O Si Si O Si O Si Si Si O Si O O Si O O O Si Si O O O O O Si O O Si O O Si O O O O Si O O Si O O O O Si O Si O O O Si Si O O Si O O O O O O O O Hf O O Hf O O O O Hf O O Hf Hf O Hf O O O Hf O Hf O O O O O Hf O Hf O O O Hf O O Hf O O Hf Hf O O Hf O O O O Hf Hf O O O O Hf O Hf O O Hf O O O Hf O O O Hf O Hf O O Hf O O O O O O Dy Ce Ce Ce Dy Dy O O O Dy O O O O Ce O", "tags": "1110001111100100011011100101100111000101100000110010101100000111001000012121221112122112221111122121211122121111212222112211112222121122222211211111111111111111111111", "positions_angstrom": [[4.494, 0.03, 11.03], [3.323, 4.228, 11.049], [6.362, 7.42, 8.985], [1.159, 3.825, 5.8], [6.919, 7.622, 5.816], [6.469, 1.469, 6.037], [10.284, 4.206, 9.764], [9.372, 3.552, 10.914], [0.943, 3.828, 13.501], [3.108, 8.285, 10.425], [2.753, 5.725, 10.936], [8.874, 3.632, 6.126], [10.361, 4.846, 8.301], [9.232, 4.624, 12.121], [3.841, 4.795, 5.604], [1.033, 4.197, 7.387], [7.846, 0.888, 6.715], [8.205, 1.212, 9.749], [4.174, 9.415, 9.933], [4.77, 3.497, 5.205], [5.703, 3.998, 13.078], [2.156, 3.122, 11.245], [8.002, 1.259, 16.065], [8.081, 8.376, 6.7], [1.217, 0.791, 8.037], [10.248, 6.142, 14.069], [1.856, 8.238, 7.218], [6.415, 6.64, 11.733], [0.514, 10.465, 9.205], [8.982, 2.022, 6.419], [10.392, 9.069, 8.669], [6.769, 6.366, 10.151], [5.551, 8.601, 9.678], [6.611, 5.215, 12.533], [2.26, 1.358, 6.934], [3.602, 4.779, 7.203], [3.718, 9.927, 8.427], [8.586, 0.059, 15.137], [2.317, 4.683, 5.012], [7.715, 0.369, 11.023], [1.195, 2.619, 12.417], [7.567, 8.204, 8.259], [1.594, 2.268, 5.785], [10.159, 4.002, 5.174], [4.715, 6.122, 5.282], [6.066, 3.047, 6.088], [7.395, 7.752, 12.326], [9.79, 0.924, 9.678], [0.318, 7.854, 7.693], [0.245, 6.421, 8.467], [1.134, 10.207, 10.664], [8.157, 9.908, 6.158], [2.773, 4.711, 16.047], [4.162, 3.597, 8.145], [10.122, 0.609, 14.867], [3.248, 7.16, 11.588], [7.372, 3.883, 5.564], [3.384, 2.216, 7.746], [7.768, 0.681, 8.3], [3.17, 9.232, 7.051], [5.41, 7.195, 6.292], [4.143, 3.869, 9.714], [8.12, 2.808, 10.186], [9.954, 4.637, 13.608], [5.585, 6.609, 7.807], [2.811, 0.039, 6.158], [10.21, 2.374, 11.738], [9.612, 7.793, 6.572], [8.996, 4.578, 7.448], [4.389, 8.449, 6.36], [5.712, 3.369, 7.66], [2.379, 7.419, 12.898], [5.821, -0.478, 23.083], [11.398, 3.059, 17.808], [7.294, -0.476, 21.698], [2.078, 1.231, 18.256], [4.529, 8.28, 23.455], [9.814, 6.522, 21.504], [5.343, 4.31, 14.679], [5.912, 8.204, 19.337], [4.837, 2.988, 19.402], [9.817, 3.023, 21.505], [11.168, 1.311, 19.693], [5.822, 3.023, 23.086], [8.406, 4.776, 21.99], [3.416, 4.741, 19.711], [7.388, 4.688, 18.317], [7.289, 6.524, 21.696], [1.722, 1.273, 23.506], [1.722, 8.274, 23.508], [4.804, 9.986, 19.296], [8.728, 8.227, 19.785], [10.083, 3.071, 19.456], [6.146, -0.354, 17.67], [11.204, 4.826, 19.584], [4.568, -0.476, 21.497], [6.969, 8.272, 23.511], [6.923, 7.078, 15.378], [11.074, 3.023, 23.086], [8.68, 4.732, 19.882], [3.155, 4.778, 21.984], [3.405, 1.276, 19.842], [3.425, 6.611, 17.848], [1.902, 1.574, 16.064], [3.159, 1.275, 21.983], [2.038, 6.526, 21.693], [9.147, 3.86, 14.734], [8.409, 1.273, 21.991], [11.389, -0.387, 17.824], [1.743, 8.496, 15.879], [2.102, 8.309, 18.02], [2.161, 4.837, 18.03], [7.294, 3.024, 21.699], [5.974, 4.73, 19.755], [3.158, 8.276, 21.982], [2.043, -0.475, 21.692], [1.72, 4.775, 23.509], [6.967, 4.774, 23.512], [3.985, 0.925, 14.646], [7.391, 1.267, 18.148], [11.071, 6.524, 23.086], [9.82, -0.483, 21.505], [5.913, 1.258, 19.596], [11.222, 8.228, 19.49], [8.623, 1.394, 19.848], [10.052, 9.99, 19.428], [4.566, 3.026, 21.502], [11.076, -0.479, 23.085], [9.78, 4.776, 23.459], [9.782, 1.276, 23.46], [5.31, 6.106, 15.734], [4.526, 4.779, 23.455], [11.436, 6.463, 17.629], [3.498, 2.856, 17.832], [8.407, 8.274, 21.989], [4.562, 6.533, 21.5], [2.041, 3.026, 21.693], [4.53, 1.276, 23.454], [5.818, 6.525, 23.084], [6.97, 1.273, 23.512], [4.751, 6.513, 19.384], [8.611, 9.076, 15.784], [9.78, 8.273, 23.462], [10.049, 6.524, 19.322], [8.631, 6.325, 17.858], [1.509, 1.203, 13.062], [7.888, 10.328, 13.683], [4.854, 7.02, 11.922], [5.978, 6.108, 17.676], [4.013, 7.247, 15.088], [8.599, 7.681, 14.067], [1.907, -0.194, 14.833], [3.832, 2.712, 15.592], [9.995, -0.093, 12.079], [1.984, 6.566, 14.822], [10.01, 2.509, 16.048], [3.39, -0.434, 17.834], [8.757, 3.085, 17.849], [6.228, 2.509, 12.912], [6.054, 0.451, 12.446], [8.667, -0.352, 18.059], [10.393, 8.948, 13.304], [4.221, 4.086, 12.389], [3.413, 8.292, 19.793], [7.454, 8.289, 17.659], [6.173, 3.059, 17.742]]}, "notes_on_the_results": {"known_limit": "Where our DFT code holds a lanthanide's 4f shell in the core, it uses pslibrary's PAW files with an added f projector. That projector was set by agreement with VASP, so a repeat in VASP isn't wholly independent. "}, "run_times": ["melt and quench of 2 cells with the learned potential PET-MAD, 64 runs (166 atoms): 2,069 to 6,482 s each on 4 vCPUs (AMD EPYC, Intel Xeon).", "r²SCAN relaxation in our DFT code, 128 runs (166 atoms): 449 to 12,205 s each on 16 vCPUs (AMD EPYC, Intel Xeon).", "HSE06 single point in our DFT code, 3 runs (166 atoms): 586 to 864 s each on 16 vCPUs (AMD EPYC, Intel Xeon)."]}